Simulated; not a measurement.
{"formula": "HfO2", "space_group": "Pca2_1", "property": "a dopant's or impurity's charge states, levels and formation energy", "of": {"defect": "Se on O's site", "site": ["O", "4a", 0.1329, 0.4299, 0.3604]}, "series": ["Guests on O's site in HfO2 (Pca2_1)", "Se on O's site in different crystals"], "results": {"r²SCAN": {"method": {"name": "r²SCAN supercell at one k-point, searched from several starting structures in PBEsol, corrected for its size, and set against HSE06's band edges, with the energies of the states that are stable or nearly so from a larger supercell of 192 atoms", "program": "VASP 6.6.1 for the supercells and the alignment of the band edges, and our DFT code for the host's permittivities, gap in HSE06 and competing phases, with our own scripts for the search, the relaxations and the size correction", "known_error": "As it's run here, against 16 measured levels of s and p elements on a site (12 in Si or Ge), this method was 0.09 eV off on average, or 7% of the gap (34% at worst), where guessing mid-gap is 31% off. That passed our mark. It gave no value for 2 more. The tests of the method as it's run here weren't blind: the calculation, and our rules for which values count, were refined after results on those cases had been seen, though nothing was fitted to them. Formation energies were checked only for 8 interstitial 3d metals in Si, and were 0.43 eV (16%) from measured ones on average, and mostly too low.", "formation_energies": "They are VASP's, all lowered by 0.08 eV, which is our DFT code's difference from it on single points at a charge of 0, each with its own elements. That is because VASP's PAW files here are lighter."}, "values": {"host_band_gap_in_HSE06_eV": 6.08, "stable_charges": [4, 2, 0], "further_charges_may_be_stable": true, "transition_levels": [{"charges": "+4/+2", "above_valence_band_eV": 1.21, "below_conduction_band_eV": 4.87}, {"charges": "+2/0", "above_valence_band_eV": 2.03, "below_conduction_band_eV": 4.05}], "formation_energy_with_fermi_level_at_valence_band_top_eV": {"+4": -2.9, "+3": -1.27, "+2": -0.48, "+1": 1.64, "0": 3.59}, "formation_energy_with_fermi_level_in_mid_gap_eV": 3.59, "growth_for_these_energies": {"favours_the_defect": "most", "chemical_potentials_from_elements_at_0_K_eV": {"Se": 0.0, "O": -3.35}, "in_equilibrium_with": ["solid HfSe₂ from the Materials Project"]}, "capture_of_a_carrier": {"charge_before": 2, "captures": "electron", "zero_phonon_line_eV": 3.96, "relaxation_energy_eV": 2.49, "mean_phonon_energy_meV": 48, "huang_rhys_factor": 51.8, "classical_barrier_to_nonradiative_capture_eV": 0.22, "emission_peak_if_radiative_eV": 1.47, "emission_width_at_300_K_eV": 0.95}}, "bader_charges": {"method": "Bader's partition of r²SCAN's density in our DFT code, on VASP's structures and spins, in units of e. They are usually much smaller than formal charges.", "by_the_cell's_charge": {"+4": {"guest": 0.81, "nearest_neighbours": [{"element": "O", "count": 3, "mean_charge": -1.21}]}, "+2": {"guest": -0.08, "nearest_neighbours": [{"element": "O", "count": 1, "mean_charge": -1.17}]}, "0": {"guest": -1.03, "nearest_neighbours": [{"element": "Hf", "count": 3, "mean_charge": 2.6, "in_the_perfect_crystal": 2.74}, {"element": "O", "count": 6, "in_the_perfect_crystal": -1.37}]}, "−1": {"guest": -1.08, "nearest_neighbours": [{"element": "Hf", "count": 3, "mean_charge": 2.53, "in_the_perfect_crystal": 2.74}, {"element": "O", "count": 6, "in_the_perfect_crystal": -1.37}]}, "−2": {"guest": -1.1, "nearest_neighbours": [{"element": "Hf", "count": 3, "mean_charge": 2.44, "in_the_perfect_crystal": 2.74}, {"element": "O", "count": 6, "in_the_perfect_crystal": -1.37}]}, "−3": {"guest": -1.11, "nearest_neighbours": [{"element": "Hf", "count": 4, "mean_charge": 2.43, "in_the_perfect_crystal": 2.74}, {"element": "O", "count": 6, "mean_charge": -1.37, "in_the_perfect_crystal": -1.37}]}, "−4": {"guest": -1.08, "nearest_neighbours": [{"element": "Hf", "count": 3, "mean_charge": 2.35, "in_the_perfect_crystal": 2.74}, {"element": "O", "count": 6, "mean_charge": -1.37, "in_the_perfect_crystal": -1.37}]}}}, "second_code": {"method": "Our DFT code repeated the stable states in r²SCAN as single points on VASP's structures and spins, with its own PAW files and its own energies of the elements. It then searched each for a lower electronic state, with the spin free and the atoms held. The structures, the band edges, any change in a larger supercell and any hydrogen-like estimate are taken from the first calculation, so those aren't checked.", "levels_above_valence_band": {"(+4/+2)": {"VASP_eV": 1.21, "dft_eV": 1.26, "difference_as_percent_of_the_gap": 0.8}, "(+2/0)": {"VASP_eV": 2.03, "dft_eV": 2.02, "difference_as_percent_of_the_gap": -0.1}}, "formation_energy_from_the_elements_in_mid_gap": {"VASP_eV": 7.01, "dft_eV": 6.93, "difference_as_percent": -1.1}, "search_by_charge": {"+4": "It found no state more than 0.05 eV lower.", "+2": "It found no state more than 0.05 eV lower.", "0": "It found no state more than 0.05 eV lower.", "−1": "It found no state more than 0.05 eV lower.", "−2": "It found no state more than 0.05 eV lower.", "−3": "It found no state more than 0.05 eV lower.", "−4": "It found no state more than 0.05 eV lower."}}, "g0w0": {"method": "Our DFT code ran G₀W₀ from r²SCAN, without spin–orbit coupling, on the host's own cell, with a k-mesh of 3×3×3, and on the defect's closed shells, with the supercell's 96 sites and one k-point. A closed shell's quasiparticle gives the level with the atoms held, and our own code corrects that for the cell's size, taking its charge as a point. VASP's energy of the relaxation that follows is added where an electron leaves, and subtracted where one arrives. A level that takes several electrons at once is the mean of its steps. These levels weren't converged in the cell's size or checked against measurements, and a d or f level can depend strongly on the functional from which G₀W₀ starts.", "host's_gap_eV": 6.45, "levels": {"(+4/+2)": {"r²SCAN's_level_as_percent_of_HSE06's_gap": 20, "G₀W₀'s_level_above_its_valence_band_eV": 1.21, "as_percent_of_its_gap": 19, "steps": [{"from_charge": 4, "to_charge": 3, "G₀W₀'s_level_with_the_atoms_held_eV": 3.84, "change_in_a_larger_supercell_eV": -0.14}, {"from_charge": 2, "to_charge": 3, "G₀W₀'s_level_with_the_atoms_held_eV": -0.07, "r²SCAN's_relaxation_energy_eV": 0.68, "change_in_a_larger_supercell_eV": -0.05}]}, "(+2/0)": {"r²SCAN's_level_as_percent_of_HSE06's_gap": 33, "G₀W₀'s_level_above_its_valence_band_eV": 2.16, "as_percent_of_its_gap": 33, "steps": [{"from_charge": 2, "to_charge": 1, "G₀W₀'s_level_with_the_atoms_held_eV": 4.77, "r²SCAN's_relaxation_energy_eV": 2.49, "change_in_a_larger_supercell_eV": 0.03}, {"from_charge": 0, "to_charge": 1, "G₀W₀'s_level_with_the_atoms_held_eV": 1.17, "r²SCAN's_relaxation_energy_eV": 0.83}]}}}}, "HSE06": {"method": {"name": "HSE06 supercell at one k-point, with the atoms relaxed from where r²SCAN left them after a search in PBEsol, and corrected for its size, with r²SCAN's changes of energy in a larger supercell of 192 atoms", "program": "Our DFT code, after the semilocal runs in VASP 6.6.1, with our own scripts for the search, the relaxations and the size correction", "known_error": "As it's run here, against 18 measured levels of s and p elements on a site (13 in Si or Ge), this method was 0.08 eV off on average, or 9% of the gap (36% at worst), and mostly too high, where guessing mid-gap is 32% off. That passed our mark. The tests of the method as it's run here weren't blind: the calculation, and our rules for which values count, were refined after results on those cases had been seen, though nothing was fitted to them."}, "values": {"host_band_gap_eV": 6.09, "stable_charges": null, "transition_levels": [{"charges": "+4/+2", "above_valence_band_eV": 1.29, "below_conduction_band_eV": 4.8}, {"charges": "+2/0", "above_valence_band_eV": 2.09, "below_conduction_band_eV": 4.0}, {"charges": "0/-2", "above_valence_band_eV": null, "below_conduction_band_eV": null}, {"charges": "-2/-3", "above_valence_band_eV": null, "below_conduction_band_eV": null}, {"charges": "-3/-4", "above_valence_band_eV": null, "below_conduction_band_eV": null}]}}, "DD-RSH-CAM": {"method": {"name": "DD-RSH-CAM supercell at one k-point, with the atoms relaxed from where r²SCAN left them after a search in PBEsol, and corrected for its size, with r²SCAN's changes of energy in a larger supercell of 192 atoms", "program": "Our DFT code, after the semilocal runs in VASP 6.6.1, with our own scripts for the search, the relaxations and the size correction", "known_error": "As it's run here, against 16 measured levels of s and p elements on a site (13 in Si or Ge), this method was 0.10 eV off on average, or 10% of the gap (42% at worst), and mostly too high, where guessing mid-gap is 31% off. That passed our mark. It gave no value for 2 more. The tests of the method as it's run here weren't blind: the calculation, and our rules for which values count, were refined after results on those cases had been seen, though nothing was fitted to them."}, "values": {"host_band_gap_eV": 7.12, "stable_charges": null, "transition_levels": [{"charges": "+4/+2", "above_valence_band_eV": 1.94, "below_conduction_band_eV": 5.18}, {"charges": "+2/0", "above_valence_band_eV": 2.76, "below_conduction_band_eV": 4.37}, {"charges": "0/-1", "above_valence_band_eV": null, "below_conduction_band_eV": null}, {"charges": "-1/-2", "above_valence_band_eV": null, "below_conduction_band_eV": null}, {"charges": "-2/-3", "above_valence_band_eV": null, "below_conduction_band_eV": null}, {"charges": "-3/-4", "above_valence_band_eV": null, "below_conduction_band_eV": null}]}}}, "formation_energy_from_the_elements_in_mid_gap": {"about": "The guest comes from its element at 0 K, and any atom that it replaces returns to its own, so no compound limits their chemical potentials. The Fermi level is in the middle of HSE06's gap, and each method has its own lowest charge there. The elements have r²SCAN's structures and magnetic orders in each method, but for weak moments and moves worth under 0.05 eV, and any change that r²SCAN found in a larger supercell is added in each. Unless it's noted otherwise, the r²SCAN and rev-vdW-DF2 values are VASP's, shifted by our DFT code's difference from it on single points in r²SCAN. The HSE06 value comes from the same code and supercells as its levels, with no dispersion forces. The rev-vdW-DF2 value comes from single points in VASP on r²SCAN's structures and spins, at each charge within 0.5 eV of the lowest in r²SCAN. HSE06's and rev-vdW-DF2's formation energies haven't been checked against measurements.", "r²SCAN": {"program": "VASP, shifted towards our DFT code", "charge": 0, "energy_eV": 6.93}, "HSE06": {"program": "our DFT code", "charge": 0, "energy_eV": 6.78, "by_charge_with_fermi_level_at_valence_band_top_eV": {"+4": 0.01, "+2": 2.59, "0": 6.78}}, "rev-vdW-DF2": {"program": "VASP, shifted towards our DFT code", "charge": 0, "energy_eV": 6.86}, "agreement": {"on_the_sign": "they agree", "spread_eV": 0.15, "spread_as_percent_of_the_mean_size": 2}}, "explaining_quantities": {"about": "These are for the first supercell, and the charges that came out stable, except those whose energy is only an estimate. Each functional relaxes from the last one's structure, and stops once it's predicted to gain under 8 meV more (16 in r²SCAN, after its first step), so distances may be a few hundredths of an Å off its own minimum, or still the last one's. One k-point can split bonds that should be equal, by as much as 6% for a soft centre in a narrow gap, and so a splitting of that size doesn't show a real distortion. A guest's move off its site may be false too. Orbitals are Kohn–Sham ones at the supercell's one k-point, which misses the band edges, and count from that functional's own valence-band top with no correction for the cell's charge, so they aren't transition levels. The nearest atoms needn't all be bonded.", "host_band_edges_on_r²SCAN's_structure_with_the_mean_potentials_aligned": {"r²SCAN": {"valence_band_top_eV": 0.0, "conduction_band_bottom_eV": 4.9}, "HSE06": {"valence_band_top_eV": -0.73, "conduction_band_bottom_eV": 5.36}}, "host_static_permittivity_in_r²SCAN_principal_values": [19.2, 22.0, 23.7], "r²SCAN": {"moments_and_shares": "within VASP's atomic spheres", "nearest_atoms_of_the_replaced_atom_Å": {"Hf": [2.03, 2.13, 2.14], "O": [2.53]}, "by_charge": {"+4": {"nearest_atoms_Å": {"O": [1.95, 2.13], "Hf": [2.46]}, "guest_off_its_site_Å": 1.27, "largest_move_of_a_host_atom_Å": 0.89, "the_cell's_moment_μB": 0, "highest_filled_orbital": {"eV": -0.13, "percent_on_the_guest": 23}, "lowest_empty_orbital": {"eV": 2.91, "percent_on_the_guest": 29}}, "+2": {"nearest_atoms_Å": {"O": [1.9], "Hf": [2.45, 2.51, 2.56]}, "guest_off_its_site_Å": 0.15, "largest_move_of_a_host_atom_Å": 0.75, "the_cell's_moment_μB": 0, "highest_filled_orbital": {"eV": 0.18, "percent_on_the_guest": 30}, "lowest_empty_orbital": {"eV": 3.46, "percent_on_the_guest": 41}}, "0": {"nearest_atoms_Å": {"Hf": [2.42, 2.45, 2.54, 2.95], "O": [2.63, 2.73, 2.74, 2.84, 2.84, 2.95, 3.0]}, "guest_off_its_site_Å": 0.43, "largest_move_of_a_host_atom_Å": 0.44, "the_cell's_moment_μB": 0, "highest_filled_orbital": {"eV": 1.07, "percent_on_the_guest": 44}, "lowest_empty_orbital": {"eV": 4.91, "percent_on_the_guest": 1}}, "-1": {"is_settled": false, "nearest_atoms_Å": {"Hf": [2.46, 2.5, 2.56, 3.01], "O": [2.72, 2.82, 2.85, 2.86, 2.91, 3.0, 3.02]}, "guest_off_its_site_Å": 0.41, "largest_move_of_a_host_atom_Å": 0.83, "the_cell's_moment_μB": 1, "moment_on_the_guest_μB": 0.0, "highest_filled_orbital": {"eV": 3.86, "percent_on_the_guest": 1}, "lowest_empty_orbital": {"eV": 4.78, "percent_on_the_guest": 1}}, "-2": {"is_settled": false, "nearest_atoms_Å": {"Hf": [2.46, 2.46, 2.56, 3.02], "O": [2.72, 2.84, 2.87, 2.88, 2.94, 2.97]}, "guest_off_its_site_Å": 0.39, "largest_move_of_a_host_atom_Å": 0.9, "the_cell's_moment_μB": 0, "highest_filled_orbital": {"eV": 3.63, "percent_on_the_guest": 1}, "lowest_empty_orbital": {"eV": 4.83, "percent_on_the_guest": 1}}, "-3": {"is_settled": false, "nearest_atoms_Å": {"Hf": [2.49, 2.51, 2.57, 2.99], "O": [2.72, 2.86, 2.9, 2.9, 2.96, 2.96, 3.08, 3.11]}, "guest_off_its_site_Å": 0.44, "largest_move_of_a_host_atom_Å": 1.04, "the_cell's_moment_μB": 1, "moment_on_the_guest_μB": 0.0, "highest_filled_orbital": {"eV": 3.9, "percent_on_the_guest": 1}, "lowest_empty_orbital": {"eV": 4.89, "percent_on_the_guest": 1}}, "-4": {"is_settled": false, "nearest_atoms_Å": {"Hf": [2.45, 2.5, 2.6, 2.99], "O": [2.7, 2.7, 2.79, 2.9, 2.91, 2.98, 3.02]}, "guest_off_its_site_Å": 0.41, "largest_move_of_a_host_atom_Å": 0.64, "the_cell's_moment_μB": 0, "highest_filled_orbital": {"eV": 3.62, "percent_on_the_guest": 1}, "lowest_empty_orbital": {"eV": 4.85, "percent_on_the_guest": 1}}}}, "HSE06": {"moments_and_shares": "Hirshfeld's and Voronoi's, in our DFT code", "nearest_atoms_of_the_replaced_atom_Å": {"Hf": [2.03, 2.13, 2.14], "O": [2.52]}, "by_charge": {"+4": {"is_settled": false, "nearest_atoms_Å": {"O": [1.92, 2.12], "Hf": [2.45]}, "guest_off_its_site_Å": 1.29, "largest_move_of_a_host_atom_Å": 0.89, "the_cell's_moment_μB": 0, "highest_filled_orbital": {"eV": 0.01, "percent_on_the_guest": 33}, "lowest_empty_orbital": {"eV": 4.15, "percent_on_the_guest": 31}}, "+2": {"is_settled": false, "nearest_atoms_Å": {"O": [1.86], "Hf": [2.44, 2.51, 2.57]}, "guest_off_its_site_Å": 0.17, "largest_move_of_a_host_atom_Å": 0.77, "the_cell's_moment_μB": 0, "highest_filled_orbital": {"eV": 0.43, "percent_on_the_guest": 38}, "lowest_empty_orbital": {"eV": 4.88, "percent_on_the_guest": 38}}, "0": {"is_settled": false, "nearest_atoms_Å": {"Hf": [2.39, 2.47, 2.55, 2.92], "O": [2.64, 2.71, 2.73, 2.81, 2.84, 2.95]}, "guest_off_its_site_Å": 0.46, "largest_move_of_a_host_atom_Å": 0.42, "the_cell's_moment_μB": 0, "highest_filled_orbital": {"eV": 1.34, "percent_on_the_guest": 49}, "lowest_empty_orbital": {"eV": 6.08, "percent_on_the_guest": 2}}, "-2": {"is_settled": false, "nearest_atoms_Å": {"Hf": [2.47, 2.48, 2.55, 3.01], "O": [2.71, 2.82, 2.85, 2.87, 2.93, 2.98, 3.09]}, "guest_off_its_site_Å": 0.4, "largest_move_of_a_host_atom_Å": 0.89, "the_cell's_moment_μB": 0, "highest_filled_orbital": {"eV": 4.18, "percent_on_the_guest": 1}, "lowest_empty_orbital": {"eV": 5.99, "percent_on_the_guest": 2}}, "-3": {"is_settled": false, "nearest_atoms_Å": {"Hf": [2.49, 2.51, 2.57, 2.96], "O": [2.7, 2.86, 2.87, 2.88, 2.95, 2.96, 3.1]}, "guest_off_its_site_Å": 0.46, "largest_move_of_a_host_atom_Å": 1.04, "the_cell's_moment_μB": 1, "moment_on_the_guest_μB": 0.02, "highest_filled_orbital": {"eV": 4.49, "percent_on_the_guest": 3}, "lowest_empty_orbital": {"eV": 6.05, "percent_on_the_guest": 3}}, "-4": {"is_settled": false, "nearest_atoms_Å": {"Hf": [2.48, 2.5, 2.62, 2.96], "O": [2.68, 2.7, 2.77, 2.89, 2.89, 2.99, 2.99, 3.04]}, "guest_off_its_site_Å": 0.44, "largest_move_of_a_host_atom_Å": 0.66, "the_cell's_moment_μB": 0, "highest_filled_orbital": {"eV": 4.08, "percent_on_the_guest": 1}, "lowest_empty_orbital": {"eV": 6.01, "percent_on_the_guest": 2}}}}, "DD-RSH-CAM": {"moments_and_shares": "Hirshfeld's and Voronoi's, in our DFT code", "nearest_atoms_of_the_replaced_atom_Å": {"Hf": [2.03, 2.12, 2.14], "O": [2.52]}, "by_charge": {"+4": {"is_settled": false, "nearest_atoms_Å": {"O": [1.88, 2.12], "Hf": [2.45]}, "guest_off_its_site_Å": 1.31, "largest_move_of_a_host_atom_Å": 0.9, "the_cell's_moment_μB": 0, "highest_filled_orbital": {"eV": 0.24, "percent_on_the_guest": 39}, "lowest_empty_orbital": {"eV": 5.26, "percent_on_the_guest": 29}}, "+2": {"is_settled": false, "nearest_atoms_Å": {"O": [1.84], "Hf": [2.45, 2.51, 2.57]}, "guest_off_its_site_Å": 0.17, "largest_move_of_a_host_atom_Å": 0.78, "the_cell's_moment_μB": 0, "highest_filled_orbital": {"eV": 0.63, "percent_on_the_guest": 42}, "lowest_empty_orbital": {"eV": 5.97, "percent_on_the_guest": 36}}, "0": {"is_settled": false, "nearest_atoms_Å": {"Hf": [2.42, 2.47, 2.54, 2.95], "O": [2.62, 2.71, 2.73, 2.82, 2.84, 2.95, 3.03]}, "guest_off_its_site_Å": 0.46, "largest_move_of_a_host_atom_Å": 0.44, "the_cell's_moment_μB": 0, "highest_filled_orbital": {"eV": 1.57, "percent_on_the_guest": 52}, "lowest_empty_orbital": {"eV": 7.09, "percent_on_the_guest": 2}}, "-1": {"is_settled": false, "nearest_atoms_Å": {"Hf": [2.46, 2.51, 2.57, 2.99], "O": [2.71, 2.8, 2.84, 2.85, 2.9, 3.0, 3.06]}, "guest_off_its_site_Å": 0.45, "largest_move_of_a_host_atom_Å": 0.82, "the_cell's_moment_μB": 1, "moment_on_the_guest_μB": 0.02, "highest_filled_orbital": {"eV": 4.76, "percent_on_the_guest": 2}, "lowest_empty_orbital": {"eV": 6.93, "percent_on_the_guest": 3}}, "-2": {"is_settled": false, "nearest_atoms_Å": {"Hf": [2.48, 2.48, 2.55, 3.03], "O": [2.71, 2.83, 2.86, 2.87, 2.94, 2.97, 3.09]}, "guest_off_its_site_Å": 0.4, "largest_move_of_a_host_atom_Å": 0.89, "the_cell's_moment_μB": 0, "highest_filled_orbital": {"eV": 4.57, "percent_on_the_guest": 2}, "lowest_empty_orbital": {"eV": 7.01, "percent_on_the_guest": 2}}, "-3": {"is_settled": false, "nearest_atoms_Å": {"Hf": [2.5, 2.51, 2.58, 2.98], "O": [2.7, 2.86, 2.88, 2.88, 2.95, 2.96, 3.11]}, "guest_off_its_site_Å": 0.46, "largest_move_of_a_host_atom_Å": 1.03, "the_cell's_moment_μB": 1, "moment_on_the_guest_μB": 0.02, "highest_filled_orbital": {"eV": 4.83, "percent_on_the_guest": 3}, "lowest_empty_orbital": {"eV": 7.06, "percent_on_the_guest": 3}}, "-4": {"is_settled": false, "nearest_atoms_Å": {"Hf": [2.46, 2.51, 2.61, 2.98], "O": [2.69, 2.7, 2.78, 2.89, 2.89, 3.0, 3.01, 3.07]}, "guest_off_its_site_Å": 0.44, "largest_move_of_a_host_atom_Å": 0.65, "the_cell's_moment_μB": 0, "highest_filled_orbital": {"eV": 4.5, "percent_on_the_guest": 1}, "lowest_empty_orbital": {"eV": 7.03, "percent_on_the_guest": 2}}}}}, "structure": {"host": {"relaxed_in": "r²SCAN", "relaxed_by": "our DFT code", "cell": {"a": 5.246, "b": 5.03, "c": 5.059}, "sites": [["Hf", "4a", 0.0325, 0.2329, 0], ["O", "4a", 0.1329, 0.4299, 0.3604], ["O", "4a", 0.2322, 0.9611, 0.75]], "starting_structure": "a calculated one from the Materials Project"}, "defect_in_r²SCAN": {"supercell_vectors_Å": [[10.492, 0.0, 0.0], [5.246, -10.06, 0.0], [5.246, 0.0, -10.118]], "the_16_nearest_atoms_from_the_guest_by_charge_Å": {"+4": [["O", -0.7, 0.45, 1.6], ["O", -1.68, 0.58, -0.81], ["O", 1.72, -0.14, 1.25], ["Hf", -0.28, 2.39, -0.5], ["Hf", 0.14, -1.4, 2.32], ["O", -1.5, -2.17, 0.94], ["O", -1.29, -2.06, -1.64], ["Hf", 2.63, -1.3, -0.33], ["O", 1.14, 2.61, 0.92], ["O", 1.22, -2.61, 0.91], ["O", 1.31, -2.22, -1.63], ["Hf", -2.95, -1.23, -0.33], ["Hf", 0.04, -1.25, -3.09], ["O", 1.34, 2.54, -1.74], ["O", 3.18, 0.47, -1.14], ["Hf", -0.27, -3.46, -0.34]], "+2": [["O", 1.87, 0.32, -0.16], ["Hf", -1.11, 2.03, 0.79], ["Hf", 1.83, -1.52, 0.79], ["Hf", -0.63, -1.26, -2.13], ["O", -2.57, 0.62, -0.01], ["O", 0.64, -2.56, -0.67], ["O", 0.62, 2.63, -0.61], ["O", 1.25, -0.24, 2.57], ["O", -1.95, -2.07, -0.66], ["O", 1.08, -0.15, -2.71], ["O", -1.45, 0.67, 2.54], ["O", -1.53, 0.49, -2.66], ["Hf", 1.95, 1.56, -1.95], ["O", 0.5, -2.59, 1.93], ["O", 0.45, 2.6, 1.97], ["Hf", -0.56, -1.07, 3.17]], "0": [["Hf", -0.77, 2.24, 0.48], ["Hf", 2.21, -0.97, 0.4], ["Hf", -0.33, -0.94, -2.33], ["O", 0.99, -2.25, -0.95], ["O", -2.52, 1.01, -0.26], ["O", -1.72, -1.88, -0.99], ["O", -1.16, 1.01, 2.39], ["O", 1.59, 0.07, 2.35], ["O", 0.85, -2.3, 1.64], ["Hf", -0.25, -0.78, 2.84], ["O", 2.88, 0.8, -0.33], ["O", -1.86, -1.82, 1.62], ["O", 0.9, 2.84, -0.86], ["O", 1.43, 0.12, -2.87], ["O", -1.2, 0.81, -2.86], ["Hf", -0.62, -3.13, 0.36]], "-1, not settled": [["Hf", -0.96, 2.22, 0.46], ["Hf", 2.32, -0.36, 0.87], ["Hf", -0.55, -0.9, -2.34], ["O", 0.46, -2.43, -1.14], ["O", -2.04, -1.69, -0.97], ["O", -2.64, 1.05, -0.27], ["O", 0.67, -2.23, 1.66], ["O", -1.36, 1.04, 2.36], ["O", 1.36, 0.07, 2.67], ["Hf", -0.49, -0.77, 2.87], ["O", 2.81, 0.99, -0.52], ["O", 0.7, 2.92, -0.87], ["O", -2.05, -1.73, 1.62], ["Hf", -0.82, -3.02, 0.35], ["O", 1.19, 0.23, -2.91], ["O", -1.4, 0.91, -2.85]], "-2, not settled": [["Hf", -0.99, 2.2, 0.47], ["Hf", 2.29, -0.25, 0.88], ["Hf", -0.6, -0.91, -2.31], ["O", 0.42, -2.45, -1.12], ["O", -2.06, -1.71, -0.94], ["O", 0.6, -2.23, 1.69], ["O", -2.67, 1.04, -0.25], ["O", -1.4, 1.05, 2.36], ["O", 1.32, 0.11, 2.66], ["Hf", -0.52, -0.77, 2.88], ["O", 0.64, 2.88, -0.88], ["O", 2.91, 0.77, -0.74], ["O", 1.13, 0.22, -2.92], ["O", -2.09, -1.73, 1.63], ["Hf", -0.87, -3.04, 0.37], ["O", -1.46, 0.89, -2.83]], "-3, not settled": [["Hf", -1.1, 2.19, 0.44], ["Hf", 2.37, -0.16, 0.82], ["Hf", -0.7, -0.87, -2.32], ["O", 0.3, -2.45, -1.13], ["O", 1.23, 0.15, 2.58], ["O", -2.17, -1.68, -0.94], ["O", 0.42, -2.29, 1.73], ["O", -1.5, 1.07, 2.32], ["O", -2.76, 1.04, -0.27], ["Hf", -0.59, -0.74, 2.84], ["O", 0.52, 2.9, -0.91], ["O", 2.87, 0.73, -0.95], ["O", 1.01, 0.27, -2.95], ["Hf", -0.98, -3.02, 0.36], ["O", -2.2, -1.7, 1.63], ["O", -1.57, 0.92, -2.84]], "-4, not settled": [["Hf", -0.74, 2.26, 0.55], ["Hf", 2.23, -1.06, 0.42], ["Hf", -0.31, -1.04, -2.37], ["O", 1.06, -2.33, -0.87], ["O", -2.5, 0.99, -0.28], ["O", -1.65, -2.03, -0.97], ["O", 1.63, -0.05, 2.41], ["O", -1.19, 0.89, 2.5], ["O", 2.87, 0.72, -0.33], ["Hf", -0.23, -0.85, 2.86], ["O", 0.87, -2.36, 1.67], ["O", -1.83, -1.88, 1.61], ["O", 0.87, 2.84, -0.85], ["O", -1.22, 0.78, -2.75], ["O", 1.48, 0.06, -2.76], ["Hf", -3.15, -0.83, 0.3]]}}}, "notes": {"on all the methods": ["Charges from +4 to −4 were calculated, in a supercell of 96 atoms whose images lie 10.5 Å apart. There, at one mean-value k-point, away from Γ, VASP relaxed 235 defect structures with PBEsol, and then, with r²SCAN, the best at each charge that the defect held. A relaxation stops, often at its first step in the second functional, once it is predicted to gain under 4 meV more in the first or 8 meV in the second (16 after its first step), and that gain is counted. One that runs out of steps may have up to 50 meV left. The size correction (after Kumagai and Oba) uses a static permittivity of 19 to 24 by axis. Of the structures in PBEsol, 80 began from random distortions on the reported site, at charges of +4, +3, +2, +1, 0, −1, −2 and −4, and one of these came to no usable end. Where PBEsol left other forms near the best there, the lowest few were relaxed in r²SCAN too. Last, eleven in PBEsol began from the best structure of a nearby charge. That stage, with its finds carried to nearby charges, lowered the first supercell's own state by 0.21 eV at −1 and 0.79 eV at −3. Since the first supercell's size can decide between close structures, four more of them, at charges of +4 and −2, were relaxed in r²SCAN in a larger one too. For the charge −2 such a structure lies 0.19 eV (3% of HSE06's gap) below the earlier choice there, and 0.08 eV below it in the first supercell. It takes that one's place in both cells. A structure that was replaced didn't go on to the hybrids, in which it could be the lower. Each of two sites of O had its own search through the charges. The numbers here are for the site O1, on which the defect costs least in r²SCAN, to within 0.1 eV, in mid-gap.", "The levels on the other site are only for information, and are from r²SCAN's energies in the first supercell, counted from HSE06's valence-band top.", "No charge more positive than +4 was calculated, though it may reach one, so a level may be missing, and the formation energy too high.", "An electron that might trap itself beside it wasn't sought.", "Only the nearest neighbours are listed, so longer bonds may be left out.", "An element's sites are numbered in the order in which the structure lists them.", "Every value leaves out spin–orbit coupling, which in r²SCAN narrows the host's gap by 0.05 eV (1%).", "The host was relaxed with its symmetry kept. On a coarser k-mesh that both codes took, VASP's gap with the supercell's PAW files differs from our DFT code's in HSE06 by −0.092 eV (−1.5%), and in DD-RSH-CAM by −0.169 eV (−2.4%). The conduction-band bottom is set by our DFT code's gap, so depths below it from VASP's cells would change by as much against VASP's own.", "DD-RSH-CAM's share of exact exchange comes from the electronic permittivity in r²SCAN, and wasn't made self-consistent. Fitted to the screening in the random-phase approximation on r²SCAN's bands, its inverse range is 1.53 Å⁻¹.", "The search can still miss a lower structure. In 91 settled defects of a random sample, twelve further random starting structures at each charge that they held lowered the least energy at some Fermi level by over 0.1 eV in 11, in r²SCAN's first supercell. The median of those falls was 0.4 eV (17% of the gap), and the largest 1.9 eV. Counting unstable charges too, 27 of 424 states fell by over 0.1 eV. This record's values include no such further random structures.", "At a charge of −1, the stage with random starts replaced the search's earlier state, for a gain of under 0.5 eV. That earlier state didn't go on to any larger supercell or hybrid, where it could be the lower. ", "To scale any error here, 0.1 eV is 1.6% of this crystal's gap in HSE06. The tests and other runs of ours that the methods' notes cite mostly used earlier builds of the programs."], "on r²SCAN": ["Aligned by the mean electrostatic potential, HSE06's valence-band top lies 0.73 eV below r²SCAN's, and its conduction-band bottom 0.46 eV above r²SCAN's, whose gap is 4.90 eV with the supercell's settings. Unless it is said below, a deep level stays put while those edges move, so its depth changes by that edge's shift.", "With r²SCAN, VASP also relaxed the states that are stable or nearly so in a larger supercell, of 192 atoms whose images lie 14.3 Å apart, and corrected them likewise. That changed their energies by +0.16 eV at +4, +0.02 eV at +3, −0.03 eV at +2, +0.01 eV at +1, +0.01 eV at 0, −0.01 eV at −1, −0.03 eV at −2 and −0.06 eV at −3. One more state was run in that cell, but at a charge of −4, a carrier that was held in the first cell didn't stay localised there by our test, which can be too strict, so its energy is less sure. The results include those changes, while the structures and the relaxation that follows a capture are the first cell's. Any other charge takes the change of the nearest one that was repeated, or of that one's earlier structure where the larger cell chose another. Counting from the valence-band top, and with the structures that the larger cell chose, the first cell alone gave (+4/+2) at 1.30 eV; (+2/0) at 2.01 eV; (0/−1) at 5.24 eV; (−1/−2) at 5.27 eV; (−2/−3) at 5.47 eV; (−3/−4) at 5.88 eV. Not all of that is settled.", "The level (+4/+2) takes more than one electron at once (negative U), and there the charge +3 lies 0.42 eV higher. The level (+2/0) takes more than one electron at once, but there the charge +1 lies 0.09 eV higher, so near that a negative U isn't shown.", "At a charge of 0, it has 3 Hf at 2.42 to 2.54 Å and 6 O at 2.63 to 2.95 Å, where O had 3 Hf at 2.03 to 2.14 Å and 6 O at 2.52 to 3.12 Å, and lies 0.4 Å off the site. At a charge of −1, with one unpaired electron and 73% of the atoms' spin on two Hf, it has 3 Hf at 2.46 to 2.56 Å and 6 O at 2.72 to 3.00 Å, where O had 3 Hf at 2.03 to 2.14 Å and 5 O at 2.52 to 2.97 Å, and lies 0.4 Å off the site, and one Hf atom has moved 0.8 Å away from the defect's site. At a charge of +2, it has 1 O at 1.90 Å, where O had 3 Hf at 2.03 to 2.14 Å (of which 3 Hf are now 2.45 to 2.56 Å away), and one O atom has moved 0.8 Å towards the defect's site. At a charge of −2, it has 3 Hf at 2.46 to 2.56 Å and 6 O at 2.72 to 2.97 Å, where O had 3 Hf at 2.03 to 2.14 Å and 5 O at 2.52 to 2.97 Å, and lies 0.4 Å off the site, and one Hf atom has moved 0.9 Å off its site. At a charge of −3, with one unpaired electron and 80% of the atoms' spin on two Hf, it has 4 Hf at 2.49 to 2.99 Å and 6 O at 2.72 to 2.96 Å, where O had 3 Hf at 2.03 to 2.14 Å and 5 O at 2.52 to 2.97 Å, and lies 0.4 Å off the site, and one Hf atom has moved 1.0 Å away from the defect's site.", "At a charge of +2 the defect can capture an electron from the conduction-band bottom, which frees 3.96 eV. The atoms then move, by 6.9 amu^½ Å in mass-weighted distance, and give 2.49 eV to phonons, so the emission peaks at 1.47 eV. Of that relaxation, 0.30 eV is the correction for the cell's size, mostly for the ions' polarisation beyond it. The motion and its forces are only those within the cell. By the forces that set off that motion, the phonons' mean energy is 48 meV, and so the Huang–Rhys factor is 52. That makes the band 0.82 eV wide at half its height in the cold, and 0.95 eV at 300 K. The two states' parabolas cross 0.22 eV up, which is the classical barrier to capture without light. Any error in HSE06's gap passes into these energies. This capture is at the level (+2/+1), 2.12 eV above the valence-band top and 3.96 eV below the conduction-band bottom. That isn't among the levels above, since the state at a charge of +1 misses being stable by 0.09 eV where it comes nearest. In that state, with one unpaired electron and 63% of the atoms' spin on one Se and one O, it has 3 Hf at 2.41 to 2.57 Å and 6 O at 2.50 to 2.94 Å, where O had 3 Hf at 2.03 to 2.14 Å and 5 O at 2.52 to 2.97 Å, and lies 0.4 Å off the site. Stiff modes rule the phonons' mean energy, so the Huang–Rhys factor is a lower bound. The electron is taken from its band's edge, though by this method it first traps itself in this crystal, by 0.36 eV, which would lower the zero-phonon line by as much. In our tests of an earlier version of this method in GaN, emission peaks were 0.15 to 0.9 eV too low, or 4 to 26% of its gap.", "At a charge of −1, but for the move of the conduction-band bottom to HSE06's, electrons are bound hardly more deeply than in the perfect crystal, if at all, and may lie on the host. So that charge isn't counted. Whether a charge more negative than 0 is stable isn't known, since that turns on an energy that this method can't give.", "These numbers aren't settled, and are only for information. With the Fermi level at the valence-band top, the formation energy came out at 8.81 eV at a charge of −1, 14.06 eV at −2, 19.50 eV at −3 and 25.39 eV at −4. Counted from the valence-band top, the runs put the level (0/−1) at 5.22 eV, the level (−1/−2) at 5.25 eV, the level (−2/−3) at 5.45 eV and the level (−3/−4) at 5.88 eV.", "O₂ is taken as no richer than at 1000 K and 1 bar, and all else is at 0 K. With the Fermi level less than 0.72 eV above the valence-band top its energy is below zero, so it would form until it had pushed the Fermi level back.", "The size correction reaches 1.8 eV in the first supercell, so the energy at a charge of +4 is less sure. Its structure at a charge of +4 isn't described here, and may differ by bonds that are broken or made. HSE06 often makes so wide a gap too narrow, by a few tenths of an eV or, in the widest, by over 2 eV, so levels may lie further from one edge or both than is given, and one just inside the true gap may be missed. The edges' error also passes into the formation energies of charged states, and of those with a shallow or localised carrier.", "The chemical potentials rest on energies at 0 K in r²SCAN, by our DFT code, of the elements, the host and any competing phases, each relaxed within its symmetry and searched for lower magnetic states in small cells. Those phases were picked from lists of known and predicted crystals by earlier calculations and learned potentials' estimates, so one may have been missed. Unmeasured cells that seem to be only the host with a little of the guest weren't counted.", "The formation energy depends only on the difference between the two chemical potentials, and other pairs may give the same.", "Between the charges 0 and −1 this Se's Bader charge changes by only 0.05 e, so the carriers that make that difference probably lie mostly on the host's atoms.", "Between the charges −1 and −2 this Se's Bader charge changes by only 0.02 e, so the carriers that make that difference probably lie mostly on the host's atoms.", "Between the charges −2 and −3 this Se's Bader charge changes by only 0.01 e, so the carriers that make that difference probably lie mostly on the host's atoms.", "Between the charges −3 and −4 this Se's Bader charge changes by only 0.03 e, so the carriers that make that difference probably lie mostly on the host's atoms."], "on HSE06": ["Our DFT code then relaxed the perfect cell and nine of the defect's structures in HSE06, on the same lattice. The perfect cell's atoms moved by up to 0.01 Å, which gained 0.01 eV, and the defect's structures were given the same moves beforehand. The valence-band top and the gap of 6.09 eV are HSE06's by our DFT code for the crystal's own cell, whose atoms were relaxed likewise, but on a k-mesh and with its symmetry kept. That widened the gap by 0.01 eV.", "The study in r²SCAN has these doubts. At a charge of −1, but for the move of the conduction-band bottom to HSE06's, electrons are bound hardly more deeply than in the perfect crystal, if at all, and may lie on the host. So that charge isn't counted. Whether a charge more negative than 0 is stable isn't known, since that turns on an energy that this method can't give. The hybrid started only from its structures, so a level beside a charge of −1 isn't settled here either.", "At each structure's end our DFT code searched for a lower electronic state, with the net spin free. The atoms were held in that search, so it can miss a state that is lower only once they have moved. For the states that count it found none more than 0.03 eV lower.", "With r²SCAN, VASP also relaxed the states that are stable or nearly so in a larger supercell, of 192 atoms whose images lie 14.3 Å apart, and corrected them likewise. That changed their energies by +0.16 eV at +4, +0.02 eV at +3, −0.03 eV at +2, +0.01 eV at +1, +0.01 eV at 0, −0.01 eV at −1, −0.03 eV at −2 and −0.06 eV at −3. One more state was run in that cell, but at a charge of −4, a carrier that was held in the first cell didn't stay localised there by our test, which can be too strict, so its energy is less sure. HSE06 wasn't run in that cell, and its energies at those charges are given the same changes. Any other charge takes the change of the nearest one that was repeated, or of that one's earlier structure where the larger cell chose another.", "As the Fermi level rises through the gap, the defect's charge seems to go from +4 to +2, then 0, then −2, then −3, then −4. (+4/+2) lies 1.29 eV above the valence-band top and 4.80 eV below the conduction-band bottom. It takes more than one electron at once (negative U), and there the charge +3 lies 0.47 eV higher. (+2/0) lies 2.09 eV above the valence-band top and 4.00 eV below the conduction-band bottom. It takes more than one electron at once (negative U), and there the charge +1 lies 0.20 eV higher. (0/−2) isn't settled, and came out 5.38 eV above the valence-band top and 0.71 eV below the conduction-band bottom. It takes more than one electron at once, but there the charge −1 lies 0.03 eV higher, so near that a negative U isn't shown. (−2/−3) isn't settled, and came out 5.59 eV above the valence-band top and 0.50 eV below the conduction-band bottom. (−3/−4) isn't settled, and came out 5.90 eV above the valence-band top and 0.19 eV below the conduction-band bottom.", "Counting from the valence-band top, the study from r²SCAN's energies, in HSE06's gap of 6.08 eV on r²SCAN's structure, has (+4/+2) at 1.21 eV; (+2/0) at 2.03 eV; (0/−1) at 5.22 eV; (−1/−2) at 5.25 eV; (−2/−3) at 5.45 eV; (−3/−4) at 5.88 eV. Not all of that study's levels are settled.", "At a charge of 0, it has 3 Hf at 2.39 to 2.55 Å and 5 O at 2.64 to 2.84 Å, where O had 3 Hf at 2.03 to 2.14 Å and 5 O at 2.52 to 2.98 Å, and lies 0.5 Å off the site. At a charge of +2, it has 1 O at 1.86 Å, where O had 3 Hf at 2.03 to 2.14 Å (of which 3 Hf are now 2.44 to 2.57 Å away), and one O atom has moved 0.8 Å towards the defect's site. At a charge of −2, it has 4 Hf at 2.47 to 3.01 Å and 6 O at 2.71 to 2.98 Å, where O had 3 Hf at 2.03 to 2.14 Å and 5 O at 2.52 to 2.98 Å, and lies 0.4 Å off the site, and one Hf atom has moved 0.9 Å off its site. At a charge of −3, with one unpaired electron and 68% of the atoms' spin on two Hf, it has 4 Hf at 2.49 to 2.96 Å and 6 O at 2.70 to 2.96 Å, where O had 3 Hf at 2.03 to 2.14 Å and 5 O at 2.52 to 2.98 Å, and lies 0.5 Å off the site, and one Hf atom has moved 1.0 Å away from the defect's site.", "The defect's own relaxation in HSE06 gained 0.05 eV at +4, 0.04 eV at +3, 0.03 eV at +2, 0.02 eV at +1, 0.02 eV at 0, 0.02 eV at −1, 0.03 eV at −2, 0.02 eV at −3 and 0.03 eV at −4.", "The following capture's numbers are only for information, and aren't settled, since one of its two states isn't counted as stable. At a charge of +2 the defect can capture an electron from the conduction-band bottom, which frees 3.80 eV. The atoms then move, by 7.1 amu^½ Å in mass-weighted distance, and give 2.65 eV to phonons, so the emission peaks at 1.15 eV. Of that relaxation, 0.31 eV is the correction for the cell's size, mostly for the ions' polarisation beyond it. The motion and its forces are only those within the cell. By the forces that set off that motion, the phonons' mean energy is 50 meV, and so the Huang–Rhys factor is 53. That makes the band 0.86 eV wide at half its height in the cold, and 0.99 eV at 300 K. The two states' parabolas cross 0.12 eV up, which is the classical barrier to capture without light. Any error in HSE06's gap passes into these energies. This capture is at the level (+2/+1), 2.30 eV above the valence-band top and 3.80 eV below the conduction-band bottom. That isn't among the levels above, since the state at a charge of +1 misses being stable by 0.20 eV where it comes nearest. In that state, with one unpaired electron and 50% of the atoms' spin on one Se, it has 3 Hf at 2.41 to 2.57 Å and 6 O at 2.48 to 2.93 Å, where O had 3 Hf at 2.03 to 2.14 Å and 5 O at 2.52 to 2.98 Å, and lies 0.4 Å off the site.", "That near the conduction-band bottom, and at so high a charge, (−3/−4) may not lie in the gap at all, given the error of the correction for the cell's size.", "HSE06 often makes so wide a gap too narrow, by a few tenths of an eV or, in the widest, by over 2 eV, so levels may lie further from one edge or both than is given, and one just inside the true gap may be missed."], "on DD-RSH-CAM": ["Our DFT code then relaxed the perfect cell and nine of the defect's structures in DD-RSH-CAM, on the same lattice. The perfect cell's atoms moved by up to 0.01 Å, which gained 0.03 eV, and the defect's structures were given the same moves beforehand. The valence-band top and the gap of 7.12 eV are DD-RSH-CAM's by our DFT code for the crystal's own cell, whose atoms were relaxed likewise, but on a k-mesh and with its symmetry kept. That widened the gap by 0.03 eV. DD-RSH-CAM's share of exact exchange falls from 100% at short range to 21% at long range, which is the inverse of the crystal's electronic permittivity, and is half way between at 0.3 Å. Where a band edge is made of d levels whose shell isn't full, DD-RSH-CAM's gap can be far too wide: by 1 to 3 eV in the monoxides from MnO to NiO (Liu et al., 2020, J. Phys.: Condens. Matter 32, 015502). In our tests it is 0.7 eV too wide in TiO₂, whose shell is empty, and in LiCoO₂, whose cobalt has no moment, it is 6.5 eV where HSE06 gives 4.2.", "The study in r²SCAN has these doubts. At a charge of −1, but for the move of the conduction-band bottom to HSE06's, electrons are bound hardly more deeply than in the perfect crystal, if at all, and may lie on the host. So that charge isn't counted. Whether a charge more negative than 0 is stable isn't known, since that turns on an energy that this method can't give. The hybrid started only from its structures, so a level beside a charge of −1 isn't settled here either.", "At each structure's end our DFT code searched for a lower electronic state, with the net spin free. The atoms were held in that search, so it can miss a state that is lower only once they have moved. For the states that count it found none more than 0.03 eV lower.", "With r²SCAN, VASP also relaxed the states that are stable or nearly so in a larger supercell, of 192 atoms whose images lie 14.3 Å apart, and corrected them likewise. That changed their energies by +0.16 eV at +4, +0.02 eV at +3, −0.03 eV at +2, +0.01 eV at +1, +0.01 eV at 0, −0.01 eV at −1, −0.03 eV at −2 and −0.06 eV at −3. One more state was run in that cell, but at a charge of −4, a carrier that was held in the first cell didn't stay localised there by our test, which can be too strict, so its energy is less sure. DD-RSH-CAM wasn't run in that cell, and its energies at those charges are given the same changes. Any other charge takes the change of the nearest one that was repeated, or of that one's earlier structure where the larger cell chose another.", "As the Fermi level rises through the gap, the defect's charge seems to go from +4 to +2, then 0, then −1, then −2, then −3, then −4. (+4/+2) lies 1.94 eV above the valence-band top and 5.18 eV below the conduction-band bottom. It takes more than one electron at once (negative U), and there the charge +3 lies 0.52 eV higher. (+2/0) lies 2.76 eV above the valence-band top and 4.37 eV below the conduction-band bottom. It takes more than one electron at once (negative U), and there the charge +1 lies 0.27 eV higher. (0/−1) isn't settled, and came out 6.04 eV above the valence-band top and 1.08 eV below the conduction-band bottom. (−1/−2) isn't settled, and came out 6.05 eV above the valence-band top and 1.07 eV below the conduction-band bottom. (−2/−3) isn't settled, and came out 6.27 eV above the valence-band top and 0.86 eV below the conduction-band bottom. (−3/−4) isn't settled, and came out 6.59 eV above the valence-band top and 0.53 eV below the conduction-band bottom.", "Counting from the valence-band top, the study from r²SCAN's energies, in HSE06's gap of 6.1 eV, has (+4/+2) at 1.21 eV; (+2/0) at 2.03 eV; (0/−1) at 5.22 eV; (−1/−2) at 5.25 eV; (−2/−3) at 5.45 eV; (−3/−4) at 5.88 eV. That puts (+4/+2) 4.87 eV, (+2/0) 4.05 eV, (0/−1) 0.86 eV, (−1/−2) 0.83 eV, (−2/−3) 0.63 eV and (−3/−4) 0.20 eV below HSE06's conduction-band bottom. Not all of that study's levels are settled.", "At a charge of 0, it has 4 Hf at 2.42 to 2.95 Å and 6 O at 2.62 to 2.95 Å, where O had 3 Hf at 2.03 to 2.14 Å and 6 O at 2.52 to 3.12 Å, and lies 0.5 Å off the site. At a charge of −1, with one unpaired electron and 62% of the atoms' spin on two Hf, it has 4 Hf at 2.46 to 2.99 Å and 6 O at 2.71 to 3.00 Å, where O had 3 Hf at 2.03 to 2.14 Å and 5 O at 2.52 to 2.98 Å, and lies 0.4 Å off the site, and one Hf atom has moved 0.8 Å away from the defect's site. At a charge of +2, it has 1 O at 1.84 Å, where O had 3 Hf at 2.03 to 2.14 Å (of which 3 Hf are now 2.45 to 2.57 Å away), and one O atom has moved 0.8 Å towards the defect's site. At a charge of −2, it has 3 Hf at 2.48 to 2.55 Å and 6 O at 2.71 to 2.97 Å, where O had 3 Hf at 2.03 to 2.14 Å and 5 O at 2.52 to 2.98 Å, and lies 0.4 Å off the site, and one Hf atom has moved 0.9 Å off its site. At a charge of −3, with one unpaired electron and 69% of the atoms' spin on two Hf, it has 4 Hf at 2.50 to 2.98 Å and 6 O at 2.70 to 2.96 Å, where O had 3 Hf at 2.03 to 2.14 Å and 5 O at 2.52 to 2.98 Å, and lies 0.5 Å off the site, and one Hf atom has moved 1.0 Å away from the defect's site.", "The defect's own relaxation in DD-RSH-CAM gained 0.08 eV at +4, 0.06 eV at +3, 0.05 eV at +2, 0.02 eV at +1, 0.02 eV at 0, 0.02 eV at −1, 0.03 eV at −2, 0.02 eV at −3 and 0.03 eV at −4.", "The following capture's numbers are only for information, and aren't settled, since one of its two states isn't counted as stable. At a charge of +2 the defect can capture an electron from the conduction-band bottom, which frees 4.10 eV. The atoms then move, by 7.4 amu^½ Å in mass-weighted distance, and give 2.68 eV to phonons, so the emission peaks at 1.42 eV. Of that relaxation, 0.31 eV is the correction for the cell's size, mostly for the ions' polarisation beyond it. The motion and its forces are only those within the cell. By the forces that set off that motion, the phonons' mean energy is 51 meV, and so the Huang–Rhys factor is 53. That makes the band 0.87 eV wide at half its height in the cold, and 1.00 eV at 300 K. The two states' parabolas cross 0.19 eV up, which is the classical barrier to capture without light. Any error in DD-RSH-CAM's gap passes into these energies. This capture is at the level (+2/+1), 3.02 eV above the valence-band top and 4.10 eV below the conduction-band bottom. That isn't among the levels above, since the state at a charge of +1 misses being stable by 0.27 eV where it comes nearest. In that state, with one unpaired electron and 70% of the atoms' spin on one Se and one O, it has 3 Hf at 2.41 to 2.59 Å and 5 O at 2.45 to 2.88 Å, where O had 3 Hf at 2.03 to 2.14 Å and 4 O at 2.52 to 2.98 Å, and lies 0.4 Å off the site."]}, "run_times": ["HSE06 single point, with a search for lower states, in our DFT code, 2 runs (96 atoms): 870 to 877 s each on 8 vCPUs (AMD EPYC, Intel Xeon).", "HSE06 relaxation, with a search for lower states, in our DFT code, 10 runs (96 atoms): 593 to 4,815 s each on 8 vCPUs (AMD EPYC, Intel Xeon).", "HSE06 band edges of the host in our DFT code (12 atoms): 23 s on 16 vCPUs (AMD EPYC).", "HSE06 relaxation of the host's own cell in our DFT code (12 atoms): 108 s on 8 vCPUs (Intel Xeon).", "HSE06 band edges of the host in our DFT code (12 atoms): 85 s on 8 vCPUs (Intel Xeon).", "DD-RSH-CAM single point, with a search for lower states, in our DFT code, 2 runs (96 atoms): 1,168 to 4,092 s each on 8 vCPUs (AMD EPYC, Intel Xeon).", "DD-RSH-CAM relaxation, with a search for lower states, in our DFT code, 10 runs (96 atoms): 1,048 to 5,251 s each on 8 vCPUs (AMD EPYC, Intel Xeon).", "DD-RSH-CAM band edges of the host in our DFT code (12 atoms): 36 s on 16 vCPUs (AMD EPYC).", "DD-RSH-CAM relaxation of the host's own cell in our DFT code (12 atoms): 129 s on 8 vCPUs (AMD EPYC).", "DD-RSH-CAM band edges of the host in our DFT code (12 atoms): 186 s on 8 vCPUs (Intel Xeon).", "HSE06 single point of a reference in our DFT code, 2 runs (2 to 3 atoms): 10 to 26 s each on 8 vCPUs (AMD EPYC).", "r²SCAN single point, with a search for lower states, in our DFT code, 8 runs (96 atoms): 124 to 424 s each on 8 vCPUs (AMD EPYC, Intel Xeon).", "r²SCAN single point of a reference in our DFT code, 2 runs (2 to 3 atoms): 4 to 9 s each on 8 vCPUs (AMD EPYC).", "G₀W₀ of the host in our DFT code (12 atoms): 14 s on 16 vCPUs (AMD EPYC).", "G₀W₀ of a doped supercell in our DFT code, 4 runs (96 atoms): 129 to 285 s each on 16 vCPUs (AMD EPYC, Intel Xeon)."]}